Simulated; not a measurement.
{"subject": "Diffusion of one Ga adatom on bare TiN(111), ending in Ti", "series": ["Adatoms on bare TiN(111), ending in Ti, in which the adatom changes", "Ga adatoms on bare faces of compounds and semiconductors, in which the substrate changes"], "substrate": "The cell has Ti₄₈N₃₆O₁₂ and one adatom, in 10.35 × 10.35 Å at 120°, and is 23.7 Å high. The slab was cut from the bulk crystal, with 7 atomic layers, of which 4 are Ti. The lowest 3 are held at the bulk's places. A held layer of O covers its back. Its lattice constants are r²SCAN+rVV10's. This slab's lowest state is magnetic in r²SCAN+rVV10, and more weakly so in RPBE, which wasn't checked against a measurement. In rev-vdW-DF2 the slab's moments of over 0.3 μB are all parallel. The clean slab was relaxed in each semilocal method, also from one random shake, which found nothing lower by over 0.02 eV.", "method": {"rev-vdW-DF2": "Plane-wave PAW in the DFT code, with a cutoff of 510 eV (the middle of a smooth one), 3 × 3 k-points centred on Γ, Gaussian smearing of 0.15 eV extrapolated to zero, and a dipole correction. Spin is collinear, with a free moment. Each site and saddle is converged to 0.03 eV/Å on DFT's own forces, and each saddle's DFT curvature along its path is negative or nearly zero, unless a doubt says otherwise. Forces had an SCF tolerance of 1e-6 eV an atom, which is looser than the default. Each energy had the default, and the program's search for lower electronic states. In a magnetic slab that search keeps the order of the slab's moments.", "r²SCAN+rVV10": "Converged in the same way in the same cell, with a cutoff of 570 eV. Its points began at rev-vdW-DF2's, and it had no search of its own for other sites or paths.", "RPBE": "Converged in the same way in the same cell, with a cutoff of 510 eV. Its points began at rev-vdW-DF2's, and it had no search of its own for other sites or paths.", "search": "The learned potential PET-MAD-S v1.6.0, corrected to this case's 17 rev-vdW-DF2 points, proposed the structures. From 6 unlike places it found 2 sites and traced 2 paths between sites. Exchange with the surface's atoms isn't covered. Every energy here is DFT's, but which sites a saddle joins, and the stability of each point in other directions, rest on that corrected potential.", "left_out": "The energies have no zero-point or thermal part, and no spin–orbit coupling. The cell is neutral, and the surface has no defects but those named."}, "known_errors": ["Against 87 measured barriers on flat faces, mostly of metals, r²SCAN+rVV10's median error is 26% (0.08 eV), more often too high than too low, which misses our mark of 20%. Between cases that share an adatom or a substrate and differ by over 0.1 eV, it has the right order in 169 of 186 pairs, with a mean error of 47% of the mean difference. The measurements have errors too, and those of different laboratories sometimes differ severalfold. Only 9 of them aren't on metals (Ge(001), Si(001), TiO2(110), graphene), and there the median error is 31% (0.09 eV), or 26% in PBEsol.", "Against 26 measured adsorption energies of metal atoms, nearly all on metals, r²SCAN+rVV10's median error is 26% (0.53 eV; always guessing the measured median gives 15%), and it binds too strongly in 21. That misses our mark of 10%.", "A harder search from other starts, begun on another potential, was made for 19 random cases of this sort (4 slower ones, on the less symmetric faces above all, had not ended, and may do worse). It changed 1 of 18 barriers by over 0.03 eV (+0.12 eV), and 3 more had a value in only one of the searches. Rearranged structures are only met by chance, and it met one over 0.1 eV below the usual search's lowest in 4 of those cases. In one its lowest site was 0.1 eV (3%) lower.", "Thicker or wider slabs of this sort weren't tried with an adatom."], "meanings": "An adsorption energy is from the clean slab and the free atom, and is negative where the atom binds. A barrier for hopping is the highest saddle on the lowest route that was found from the adatom's lowest site to a copy of it, less that site's energy. A structure counts as rearranged, and not as a site, if an atom of the slab has left its place, or if the adatom lies over 2 Å below where it would touch the slab from above (by covalent radii).", "doubts": ["Some of these results are doubtful; see the notes after them."], "energies_eV": {"barrier for hopping, in the easiest direction": {"rev-vdW-DF2": 0.21, "r²SCAN+rVV10": 0.188, "RPBE": 0.181}, "adsorption energy": {"rev-vdW-DF2": -3.347, "r²SCAN+rVV10": -3.575, "RPBE": -2.871}}, "agreement_between_methods": ["The barrier for hopping spans 0.029 eV among these 3 methods, or 15% of their mean size.", "The adsorption energy spans 0.704 eV among these 3 methods, or 22% of their mean size.", "They agree on the sign of each energy that more than one of them gives."], "rates_per_second": {"about": "At 25, 100, 250 and 400 °C, for crossing one copy of that saddle from the site that its barrier counts from, by transition-state theory with no tunnelling or recrossing. Every method takes rev-vdW-DF2's prefactors, which treat the adatom alone, on a held slab, as a quantum harmonic oscillator. The prefactors haven't been checked against measurements, and an error of 0.1 eV in a barrier changes a rate 49-fold at 25 °C and 5.6-fold at 400 °C.", "hopping, in the easiest direction": {"prefactor": "3.1e12, 3.1e12, 3.1e12, 3.1e12 (from vibrations of 2.7, 2.7 and 4.5 THz at the site, and 2.5 and 4.2 THz across the saddle)", "rev-vdW-DF2": "8.8e8, 4.6e9, 3.0e10, 8.3e10", "r²SCAN+rVV10": "2.1e9, 9.0e9, 4.8e10, 1.2e11", "RPBE": "2.7e9, 1.1e10, 5.6e10, 1.4e11", "fastest_over_slowest": "3.1, 2.5, 1.9, 1.6"}}, "routes_in_rev-vdW-DF2": {"barrier for hopping, in the easiest direction": "Routes of this height span the whole plane. On the corrected potential one of them has 2 moves, of 1.7 and 1.7 Å, and advances by (0.0, 3.0) Å."}, "sites_and_saddles_in_rev-vdW-DF2": {"lowest site": {"nearest_neighbours_A": "3 Ti at 2.62", "height_over_the_clean_slab's_outermost_atom_A": 1.97, "most_displaced_atom_of_the_slab": "Ti, by 0.03 Å", "adatom's_Bader_charge_e": -0.65, "adatom's_Hirshfeld_moment_muB_along_the_top_layer's": 0.0, "change_in_the_work_function_eV": -0.05, "atoms_around_the_adatom_A": "Ga 0.00 0.00 0.00; Ti 0.86 -1.49 -1.97; Ti 0.86 1.49 -1.97; Ti -1.73 0.00 -1.97; N 1.72 0.00 -3.10; N -0.86 -1.49 -3.10; N -0.86 1.49 -3.10; Ti 3.42 0.00 -1.96; Ti -1.71 -2.96 -1.96; Ti -1.71 2.96 -1.95"}, "saddle of the hop": {"energy_over_the_lowest_site_eV": 0.21, "nearest_neighbours_A": "1 Ti at 2.58, 1 Ti at 2.59", "height_over_the_clean_slab's_outermost_atom_A": 2.05, "most_displaced_atom_of_the_slab": "Ti, by 0.06 Å", "adatom's_Bader_charge_e": -0.51, "adatom's_Hirshfeld_moment_muB_along_the_top_layer's": -0.02, "change_in_the_work_function_eV": -0.06, "adatom's_rough_share_of_the_motion_along_the_path": 0.98, "atoms_around_the_adatom_A": "Ga 0.00 0.00 0.00; Ti 1.33 -0.69 -2.10; Ti -1.27 0.81 -2.10; Ti -1.23 -2.13 -2.02; N -0.40 -0.68 -3.22; Ti 1.31 2.28 -2.02; N 2.20 0.82 -3.17; N -0.39 2.31 -3.17"}, "other site 1": {"energy_over_the_lowest_site_eV": 0.087, "nearest_neighbours_A": "3 Ti at 2.65", "height_over_the_clean_slab's_outermost_atom_A": 2.01, "most_displaced_atom_of_the_slab": "N, by 0.06 Å", "adatom's_Bader_charge_e": -0.54, "adatom's_Hirshfeld_moment_muB_along_the_top_layer's": -0.01, "change_in_the_work_function_eV": -0.04, "atoms_around_the_adatom_A": "Ga 0.00 0.00 0.00; Ti 1.70 0.00 -2.03; Ti -0.86 1.48 -2.03; Ti -0.86 -1.48 -2.03; N -0.01 0.00 -3.18; Ti 1.71 2.97 -2.00; Ti 1.71 -2.97 -2.00; Ti -3.44 0.00 -2.00"}}, "clean_surface": {"work_function_eV": {"rev-vdW-DF2": 4.71, "r²SCAN+rVV10": 4.57, "RPBE": 4.34}, "top_layer's_d_band_centre_from_the_Fermi_level_eV": {"rev-vdW-DF2": {"Ti": 1.06}}, "largest_Hirshfeld_moment_of_an_atom_muB": {"rev-vdW-DF2": 0.62, "r²SCAN+rVV10": 0.79, "RPBE": 0.7}}, "free_atom": {"moment_muB": {"rev-vdW-DF2": 1.0, "r²SCAN+rVV10": 1.0, "RPBE": 1.0}}, "notes_on_the_results": {"doubts": ["For the lowest site and saddle of the hop, the program warned in rev-vdW-DF2 that it couldn't confirm the electronic state as the lowest.", "For the saddle of the hop and other site 1, the program warned in r²SCAN+rVV10 that it couldn't confirm the electronic state as the lowest.", "For the lowest site and saddle of the hop, the program warned in RPBE that it couldn't confirm the electronic state as the lowest."]}, "run_times": ["r²SCAN+rVV10 relaxation of a clean slab (96 atoms): 1,383 s on 16 vCPUs (AMD EPYC).", "rev-vdW-DF2 relaxation of a clean slab, 2 runs (96 atoms): 55 to 459 s each on 16 vCPUs (AMD EPYC).", "search for sites and paths on the learned potential PET-MAD-S v1.6.0 (97 atoms): 119 s on 8 vCPUs (AMD EPYC).", "rev-vdW-DF2 single points that steer the search in the DFT code, 4 runs (97 atoms): 13 to 20 s each on one H100.", "search for sites and paths on the learned potential PET-MAD-S v1.6.0, corrected to the DFT points so far, 3 runs (97 atoms): 83 to 227 s each on 8 vCPUs (AMD EPYC, Intel Xeon).", "rev-vdW-DF2 points that settle a minimum, and its search for lower states, in the DFT code, 2 runs (97 atoms): 70 to 77 s each on one H100.", "rev-vdW-DF2 points that settle a saddle, and its search for lower states, in the DFT code (97 atoms): 71 s on one H100.", "rev-vdW-DF2 single point of a clean slab, with the search for lower states, in the DFT code (96 atoms): 538 s on 16 vCPUs (AMD EPYC).", "rev-vdW-DF2 states of a free atom in the DFT code (1 atoms): 200 s on 8 vCPUs (AMD EPYC).", "rev-vdW-DF2 single points for the adatom's vibrations in the DFT code, 2 runs (97 atoms): 39 s each on one H100.", "r²SCAN+rVV10 single point of a clean slab, with the search for lower states, in the DFT code (96 atoms): 1,180 s on 16 vCPUs (AMD EPYC).", "r²SCAN+rVV10 states of a free atom in the DFT code (1 atoms): 394 s on 8 vCPUs (Intel Xeon).", "r²SCAN+rVV10 points that settle a minimum, and its search for lower states, in the DFT code, 2 runs (97 atoms): 112 to 136 s each on one H100.", "r²SCAN+rVV10 points that settle a saddle, and its search for lower states, in the DFT code (97 atoms): 114 s on one H100.", "RPBE relaxation of a clean slab, 2 runs (96 atoms): 45 to 466 s each on 16 vCPUs (AMD EPYC).", "RPBE single point of a clean slab, with the search for lower states, in the DFT code (96 atoms): 516 s on 16 vCPUs (AMD EPYC).", "RPBE states of a free atom in the DFT code (1 atoms): 120 s on 8 vCPUs (Intel Xeon).", "RPBE points that settle a minimum, and its search for lower states, in the DFT code, 2 runs (97 atoms): 67 to 71 s each on one H100.", "RPBE points that settle a saddle, and its search for lower states, in the DFT code (97 atoms): 90 s on one H100."]}